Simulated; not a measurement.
{"formula": "MnPtGe", "space_group": "P-6m2", "property": "Bader charges", "method": {"name": "r²SCAN, with Bader's analysis of the density", "program": "our DFT code", "known_error": "In our tests on over 100 crystals, our DFT code's and VASP's mean charges of an element differed by 0.01 e in the median, and by about 0.3 e at most, in perchlorates, where our DFT code's match a calculation with all the electrons."}, "notes": ["A Bader charge is not an oxidation state: in a salt it's usually smaller, and in an alloy it also counts how the atoms share the space.", "Our own script averages the atoms' charges, and gives any maximum of the density on a bond between two like atoms of a non-metal or metalloid to those atoms.", "Electrons between the atoms, as in an electride, count as an atom's unless the density has a maximum there.", "The values leave out spin–orbit coupling.", "The remaining notes are on the crystal's structure and ground state.", "r²SCAN can give a metal moments that are too large, or that the real one lacks, and can choose the wrong order.", "r²SCAN's large moments on Mn made several metals' volumes over 5% too large in our tests."], "caution": "The crystal's structure or ground state is in some doubt; see the notes after the results.", "structure": {"cell": {"a": 4.272, "c": 2.936}, "sites": [["Mn", "1a", 0, 0, 0], ["Pt", "1d", "1/3", "2/3", 0.5], ["Ge", "1f", "2/3", "1/3", 0.5]], "relaxed_in": "r²SCAN", "starting_structure": "a calculated one from the Alexandria database"}, "values": {"mean_charges_e": {"Mn": 0.95, "Pt": -1.06, "Ge": 0.11}, "mean_basin_volumes_Å3": {"Mn": 11.2, "Pt": 20.2, "Ge": 15.1}}, "ground_state": {"method": "r²SCAN", "program": "our DFT code", "energy_above_hull_meV_per_atom": 61, "magnetic_order": "ferromagnetic"}, "notes_on_the_results": {"notes": ["The remaining notes are on the crystal's structure and ground state.", "Another structure of this formula, one built by analogy with a form of MnNiGe, in space group Pnma, lies 22 meV per atom below the crystal."]}, "run_times": {"this_property": ["Our DFT code, r²SCAN single point with Bader charges (3 atoms, 5,888 k-points, spin-polarised): 54 s on 4 vCPUs (AMD EPYC)."]}}